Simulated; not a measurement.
{"formula": "Ti6IrSn", "space_group": "Amm2", "property": "relaxed structure and formation energy", "method": {"name": "r²SCAN", "program": "dft", "known_error": "On alloys and other crystals with few anions or none in our tests, it missed measured formation enthalpies by 0.05 eV per atom and volumes by 1.5% on average. Its competing phases and elements may have used any of our builds. Put on one zero, their energies agreed within 0.13 meV per atom in nine of ten, but about one magnetic run in fifty ended in another state."}, "notes": ["A learned potential took the relaxation's first steps, and DFT finished it. No distortion of lower symmetry was looked for, except any that an order of spins or orbitals brings, so the crystal may be unstable against one.", "The values with spin–orbit coupling rest on a further run, with no atom moved and the spins started along c. All the others leave it out.", "The hull is built from a list of measured and predicted phases of these elements, in the same method. Most of those were relaxed by a learned potential and then loosely by DFT, which in a few left the potential's cell as it was.", "In our tests the cohesive energies of 22 transition metals missed by 0.4 eV per atom on average, and a compound carries its elements' errors in proportion.", "The states at the Fermi level are averaged over about 0.1 eV.", "A label such as Ti1 counts that element's sites, in the structure's order.", "The formation energy is relative to ω-Ti (lower in r²SCAN than its usual form), fcc Ir and grey Sn.", "r²SCAN puts grey tin, the reference for Sn, about 0.1 eV per atom too far below white tin, the metal (against the real difference in Mehl et al., arXiv:2010.07168). So a metal's formation energy can be about 0.1 eV too high for each Sn atom, as our fit to measured intermetallics also finds, with a wide scatter. That changes its energy above the hull only where elemental Sn is a competing phase.", "r²SCAN can give a metal moments that are too large, or that the real one lacks, and can choose the wrong order."], "structure": {"cell": {"a": 4.621, "b": 6.278, "c": 9.416}, "sites": [["Ti", "2a", 0, 0, 0], ["Ti", "2b", 0.5, 0, 0.2357], ["Ti", "4d", 0, 0.2482, 0.2361], ["Ti", "4e", 0.5, 0.2172, 0.5127], ["Ir", "2a", 0, 0, 0.4607], ["Sn", "2b", 0.5, 0, 0.7823]], "relaxed_in": "r²SCAN", "before_relaxation": {"source": "a calculated one from the Alexandria database", "space_group": "Amm2", "cell": {"a": 4.597, "b": 6.292, "c": 9.45}, "sites": [["Ti", "2a", 0, 0, 0], ["Ti", "2b", 0.5, 0, 0.221], ["Ti", "4d", 0, 0.2445, 0.2329], ["Ti", "4e", 0.5, 0.2151, 0.5064], ["Ir", "2a", 0, 0, 0.4564], ["Sn", "2b", 0.5, 0, 0.777]]}}, "values": {"formation_energy_eV_per_atom": -0.392, "energy_above_hull_meV_per_atom": 87, "cohesive_energy_eV_per_atom": 5.2, "band_gap_eV": 0.0, "states_at_fermi_level_per_eV_per_atom": 0.84, "unenhanced_sommerfeld_coefficient_mJ_per_K2_per_mol_of_atoms": 1.97, "density_g_per_cm3": 7.27, "volume_Å3_per_atom": 17.07, "magnetic_order": "antiferromagnetic", "kind_of_order_is_decided_in_this_method": true, "net_moment_μB_per_formula_unit": 0.0, "formation_energy_with_spin_orbit_eV_per_atom": -0.395, "band_gap_with_spin_orbit_eV": 0.0, "states_at_fermi_level_with_spin_orbit_per_eV_per_atom": 0.84, "dimensions_of_bonding": 3, "is_polar": true, "nearest_neighbours_Å": {"Ti–Ir": 2.63, "Ti–Ti": 2.71, "Ti–Sn": 2.8}, "neighbours": {"Ti1": "10 Ti at 2.71 to 3.20 Å, 2 Sn at 3.09 Å and 2 Ir at 3.16 Å", "Ti2": "10 Ti at 2.75 to 3.20 Å, 2 Ir at 3.14 Å and 2 Sn at 3.17 Å", "Ti3": "2 Ir at 2.63 and 3.04 Å, 10 Ti at 2.71 to 3.49 Å and 2 Sn at 2.83 Å", "Ti4": "2 Ir at 2.73 Å, 10 Ti at 2.73 to 3.55 Å and 2 Sn at 2.80 and 2.88 Å", "Ir": "12 Ti at 2.63 to 3.16 Å [distorted anticuboctahedron]", "Sn": "12 Ti at 2.80 to 3.17 Å [distorted anticuboctahedron]"}, "shortest_distances_of_other_pairs_Å": {"Ir–Sn": 3.81}, "lowest_mixture_of_other_formulas": [{"formula": "Ti3Ir", "space_group": "Pm-3n", "share_of_atoms": 0.5, "formation_energy_eV_per_atom": -0.614, "structure_is_from": "the Materials Project"}, {"formula": "Ti3Sn", "space_group": "Pm-3n", "share_of_atoms": 0.5, "formation_energy_eV_per_atom": -0.344, "structure_is_by_analogy": true}], "energy_above_that_mixture_meV_per_atom": 87}, "notes_on_the_results": {"notes": ["Another structure of this formula, one from OQMD in space group Pm-3, lies 51 meV per atom below the crystal. That structure has a formation energy of −0.443 eV per atom and 16.6 Å³ per atom, and is listed with 8 atoms in its primitive cell. On its own mesh of k-points, that structure's gap is zero in r²SCAN."]}, "run_times": {"relaxation_and_ground_state": ["The learned potential PET-MAD, first guess at the structure, which DFT may not use (8 atoms): 10 s on 4 vCPUs (AMD EPYC).", "r²SCAN single point (8 atoms, 72 k-points, spin-polarised): 93 s on 4 vCPUs (Intel Xeon).", "r²SCAN relaxation, 2 runs (spin-polarised, 7 steps): 22 s (16 atoms, 140 k-points) and 29 s (8 atoms, 256 k-points) on 16 vCPUs.", "r²SCAN single point, 6 runs (8 atoms, light settings): from 13 s (240 k-points) to 62 s (256 k-points, spin-polarised) on 4 vCPUs (Intel Xeon), summing to 3.9 min.", "r²SCAN single point, 9 runs (spin-polarised): from 8 s (16 atoms, 120 k-points, light settings) to 97 s (16 atoms, 126 k-points, light settings) on 16 vCPUs, summing to 7.5 min.", "r²SCAN single point with band energies (16 atoms, 336 k-points, bands at 170 k-points, spin-polarised): 2.8 min on 16 vCPUs (Intel Xeon).", "r²SCAN single point with density of states (16 atoms, 105 k-points, 840-point k-mesh for the density of states, spin-polarised): 62 s on 16 vCPUs (Intel Xeon).", "r²SCAN+SOC single point with density of states (16 atoms, 105 k-points, 840-point k-mesh for the density of states): 2.8 min on 16 vCPUs (Intel Xeon).", "Together these used 4.4 vCPU-hours."]}}